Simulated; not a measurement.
{"formula": "Y2CTe", "space_group": "R-3m", "property": "Bader charges", "method": {"name": "r²SCAN, with Bader's analysis of the density", "program": "our DFT code", "known_error": "In our tests on over 100 crystals, our DFT code's and VASP's mean charges of an element differed by 0.01 e in the median, and by about 0.3 e at most, in perchlorates, where our DFT code's match a calculation with all the electrons."}, "notes": ["A Bader charge is not an oxidation state: in a salt it's usually smaller, and in an alloy it also counts how the atoms share the space.", "Our own script averages the atoms' charges, and gives any maximum of the density on a bond between two like atoms of a non-metal or metalloid to those atoms.", "Electrons between the atoms, as in an electride, count as an atom's unless the density has a maximum there.", "The values leave out spin–orbit coupling."], "caution": "The crystal's structure or ground state is in some doubt; see the notes after the results.", "structure": {"cell": {"a": 3.854, "c": 20.909}, "sites": [["Y", "6c", 0, 0, 0.2706], ["C", "3a", 0, 0, 0], ["Te", "3b", 0, 0, 0.5]], "relaxed_in": "r²SCAN", "starting_structure": "a calculated one from the Alexandria database"}, "values": {"mean_charges_e": {"Y": 1.82, "C": -2.31, "Te": -1.33}, "mean_basin_volumes_Å3": {"Y": 15.2, "C": 22.7, "Te": 36.5}}, "ground_state": {"method": "r²SCAN", "program": "our DFT code", "energy_above_hull_meV_per_atom": 6, "magnetic_order": "none"}, "notes_on_the_results": {"notes": ["The remaining notes are on the crystal's structure and ground state.", "The crystal lies 6 meV per atom above another structure of this formula, one from OQMD in space group P6_3/mmc."]}, "run_times": {"this_property": ["Our DFT code, r²SCAN single point with Bader charges (4 atoms, 2,916 k-points): 18 s on 4 vCPUs (AMD EPYC)."]}}